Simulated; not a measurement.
{"formula": "NiPt2", "space_group": "I4/mmm", "property": "relaxed structure and formation energy", "method": {"name": "r²SCAN", "program": "our DFT code", "known_error": "On magnetic metals in our tests, it missed measured formation enthalpies by 0.08 eV per atom and volumes by 2% on average. Its competing phases and elements may have used one too. Put on one zero, their energies agreed within 0.13 meV per atom in nine of ten, but about one magnetic run in fifty ended in another state."}, "notes": ["A learned potential took the relaxation's first steps, and DFT finished it. No distortion of lower symmetry was looked for, except any that an order of spins or orbitals brings, so the crystal may be unstable against one.", "The values with spin–orbit coupling rest on a further run, with no atom moved and the spins started along c. All the others leave it out. In our tests on six compounds, our DFT code and VASP differed by 0.01 eV per atom on average in the coupling's effect on the formation energy.", "The hull is built from a list of measured and predicted phases of these elements, in the same method. Most of those were relaxed by a learned potential and then loosely by DFT, which in a few left the potential's cell as it was.", "In our tests the cohesive energies of 22 transition metals missed by 0.4 eV per atom on average, and a compound carries its elements' errors in proportion.", "The states at the Fermi level are averaged over about 0.1 eV.", "The formation energy is relative to ferromagnetic fcc Ni and fcc Pt.", "Our list of phases has no other structure of this formula, so none was compared.", "r²SCAN can give a metal moments that are too large, or that the real one lacks, and can choose the wrong order."], "structure": {"cell": {"a": 2.738, "c": 11.101}, "sites": [["Ni", "2a", 0, 0, 0], ["Pt", "4e", 0, 0, 0.3438]], "relaxed_in": "r²SCAN", "before_relaxation": {"source": "a calculated one from the Alexandria database", "space_group": "I4/mmm", "cell": {"a": 2.755, "c": 11.244}, "sites": [["Ni", "2a", 0, 0, 0], ["Pt", "4e", 0, 0, 0.3426]]}}, "values": {"formation_energy_eV_per_atom": -0.125, "energy_above_hull_meV_per_atom": 0, "cohesive_energy_eV_per_atom": 5.46, "band_gap_eV": 0.0, "states_at_fermi_level_per_eV_per_atom": 0.75, "unenhanced_sommerfeld_coefficient_mJ_per_K2_per_mol_of_atoms": 1.77, "density_g_per_cm3": 17.91, "volume_Å3_per_atom": 13.87, "magnetic_order": "ferromagnetic", "kind_of_order_is_decided_in_this_method": true, "net_moment_μB_per_formula_unit": 1.68, "formation_energy_with_spin_orbit_eV_per_atom": -0.111, "band_gap_with_spin_orbit_eV": 0.0, "states_at_fermi_level_with_spin_orbit_per_eV_per_atom": 0.8, "dimensions_of_bonding": 3, "is_polar": false, "nearest_neighbours_Å": {"Ni–Pt": 2.6}, "neighbours": {"Ni": "8 Pt at 2.60 Å and 4 Ni at 2.74 Å [cuboctahedron]", "Pt": "4 Ni at 2.60 Å and 8 Pt (4 at 2.74 and 4 at 2.84 Å) [cuboctahedron]"}, "lowest_mixture_of_other_formulas": [{"formula": "Ni3Pt5", "space_group": "P4/mmm", "share_of_atoms": 0.727, "formation_energy_eV_per_atom": -0.125, "structure_is_from": "Alexandria"}, {"formula": "Ni2Pt7", "space_group": "P-31m", "share_of_atoms": 0.273, "formation_energy_eV_per_atom": -0.093, "structure_is_from": "Alexandria"}], "energy_above_that_mixture_meV_per_atom": -9}, "notes_on_the_results": {"notes": ["The relaxed crystal is itself among the listed phases, one from Alexandria."]}, "run_times": {"relaxation_and_ground_state": ["The learned potential PET-OMat, first guess at the structure, which DFT may not use (3 atoms): 9 s on 4 vCPUs (AMD EPYC).", "Our DFT code, r²SCAN single point, 9 runs: from 5 s (3 atoms, 243 k-points, spin-polarised) to 19 s (6 atoms, 576 k-points, spin-polarised, light settings) on 4 vCPUs (AMD EPYC), summing to 91 s.", "Our DFT code, r²SCAN single point, 4 runs (spin-polarised): from 8 s (12 atoms, 288 k-points, light settings) to 24 s (12 atoms, 1,568 k-points) on 16 vCPUs (AMD EPYC), summing to 52 s.", "Our DFT code, r²SCAN relaxation (3 atoms, 1,125 k-points, spin-polarised, 6 steps): 11 s on 4 vCPUs (AMD EPYC).", "Our DFT code, r²SCAN relaxation, 3 runs (spin-polarised): from 11 s (3 atoms, 5,400 k-points, 4 steps) to 18 s (3 atoms, 6,272 k-points, 4 steps) on 16 vCPUs (AMD EPYC), summing to 45 s.", "Our DFT code, r²SCAN single point (3 atoms, 1,125 k-points, spin-polarised, light settings): 12 s on 4 vCPUs (AMD EPYC).", "Our DFT code, r²SCAN single point with band energies (3 atoms, 6,272 k-points, bands at 387 k-points, spin-polarised): 15 s on 16 vCPUs (AMD EPYC).", "Our DFT code, r²SCAN single point with density of states (3 atoms, 3,087 k-points, spin-polarised): 21 s on 4 vCPUs (AMD EPYC).", "Our DFT code, r²SCAN+SOC single point with density of states (3 atoms, 3,087 k-points): 43 s on 16 vCPUs (AMD EPYC).", "Together these used 51 vCPU-minutes."]}}